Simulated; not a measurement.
{"subject": "A step of wet etching: the Si–H bond of Si(SiH₃)₃–H, attacked in water by HO₂⁻, as an oxidant, with 6 further water molecules", "context": "The cluster is a free molecule that stands for one site of silicon, with no lattice to hold it. The etchant is met in the SC-1 clean. Clusters and etchants are crossed systematically, so this needn't be a workable etch, and one step's rate isn't a film's etch rate.", "cluster_smiles": "[SiH3][Si:1]([SiH3])([SiH3])[H:2]", "etchant_smiles": "[O-:3][OH:4]", "numbered_atoms": "1 is the centre, 2 leaves it, and 3 or an atom like it attacks, and parts from 4. Protons on N, O, S and halogens are free to move, so the names are of the starting forms.", "total_charge": -1, "method": {"search": "A learned potential (OrbMol-v2), with a correction for the solvent that we fitted to DFT, searched at random for the complexes, intermediates and saddles, with protons passing directly or by way of the other molecules. It kept only paths on which the named etchant breaks the named bond, though a water may bind the centre too, and which leave the cluster's other bonds whole. So an attack by another of the molecules, on another bond or on a capping group may be faster. Most of that search ran on a quicker network that we taught to copy the potential, which then refined the lowest. All structures are closed shells, so no path by way of radicals, or of the solid's own electrons and holes, was searched.", "structures_and_vibrations": "B3LYP-D4 in PySCF, in a C-PCM continuum of water with SMD's radii (but at least 2 Å for metals), then converged the lowest candidates, followed each saddle downhill to both its ends by relaxations in short steps, and gave the vibrations, by differences of its forces. Its basis is def2-SVP on H to F, and def2-TZVP on heavier atoms without the main groups' f functions, with diffuse functions on N, chalcogens and halogens. Every structure, vibration and energy here is from DFT or beyond. ", "energies": "Final energies are single points by PySCF, in the def2-TZVPD basis with density fitting, in SMD's continuum of water at 25 °C, with SMD18's radii for Br and I and at least 2 Å for each metal. Elements past Kr have def2's scalar-relativistic core potentials, and there is no other relativity, no spin–orbit coupling and no counterpoise correction. The second continuum is C-PCM, with 1.2 times the van der Waals radii (1.32 Å for H, and at least 2.4 Å for metals) and no surface tensions. The values in a vacuum are on the same structures. There most ions with two or more negative charges don't bind their last electrons, which only the basis holds in. CCSD(T) is a composite estimate of its basis limit in a vacuum, with ωB97M-V's solvation energy added: Hartree–Fock in quadruple zeta, MP2's correlation extrapolated from triple and quadruple zeta (both by PySCF), and Psi4's DLPNO-CCSD(T) less its local MP2 in triple zeta, with its normal cut-offs, but for a tight one on pairs and looser ones on triples. The bases are jun-cc-pV(n+d)Z for H, B to F and Al to Cl, cc-pwCVnZ for the d block, and aug-cc-pwCVnZ less its highest diffuse shell for the heavier p block, with core potentials from Cu on. The d block's outer cores and the heavier p block's d shells are correlated, and other cores are frozen. On 14 small reactions of ours, the local approximation was 0.014 eV (0.6% of their mean size) from canonical CCSD(T) on average, and at most 0.04 eV (3%), and bound every complex a little too weakly.", "charges_and_bond_orders": "Charges, Wiberg's bond orders (both in intrinsic atomic orbitals) and frontier levels are ωB97M-V's in SMD. Atoms are numbered by their lines in that point's own structure, and angles are in degrees.", "free_energies": "A free energy adds to each method's energy the zero-point and thermal terms of a rigid rotor and harmonic oscillator, with Grimme's free-rotor entropy for soft modes, at 1 mol/L. Each state is the lowest arrangement that was found for it, with no symmetry number or entropy of conformers, so values are for one bond. Changes of conformer and of hydrogen bonds, the moves of protons away from an intermediate's centre or within the reactants' and products' complexes, and a metal's uptake of water are all taken to be fast.", "barriers_and_rates": "The barrier is the largest rise in free energy along the path, from the separate reactants, their complex, or any intermediate that is reached before that rise's top. B3LYP-D4, with estimated thermal terms, judges which minima off the path are so reached. But where such a minimum seemed deep enough to raise the barrier, and its way in lay within about 30 kJ/mol of that top, ωB97M-V at 25 °C settles it for all methods. Every method's barrier is along the path that is lowest by ωB97M-V, which needn't be its own lowest. Rates are Eyring's, with no tunnelling or recrossing. The continuum is that of pure water at 25 °C at every temperature, which is a rough stand-in for a hot or concentrated bath, and its own entropy is counted in the energy. Bringing molecules together costs a gas's entropy here, so a barrier from the separate reactants probably grows too fast with temperature, by roughly 15 kJ/mol in 100 K, and these rates give no reliable activation energy."}, "known_errors": "These calculations missed their check against measurements, in every method. On 31 measured rates of molecules in water, ωB97M-V's barriers are 13 kJ/mol (17%) off on average, which is over a hundredfold in rate. It orders 49 of 53 clearly different pairs of molecules' rates rightly, but its differences are about as far off as the measured ones are large. Against 19 etch rates of Si, Ge and their compounds, each taken as one site's barrier, it's 27 kJ/mol (30%) off, and orders only 16 of 21 clear pairs rightly, so it doesn't predict selectivities. Its 22 activation energies are 30 kJ/mol (51%) too low on average. No molecule tested an oxidation, fluoride's attack on Si, or any bond of Si or Ge but Si–O, and nothing tested HfO₂, ZrO₂, a low-k film or any III–V compound but AlN. For Si–Si and Si–H bonds, ωB97M-V's barriers are 4 kJ/mol (5%) off on average against five etch rates of silicon, in baths with no oxidant. In our oxidations by peroxides, ωB97M-V is on average 14 kJ/mol (about 12% of the barrier) above CCSD(T) at 100 highest saddles whose O–O is over 1.7 Å, by up to 49, but on average level with it at 292 shorter ones. So a barrier with a long O–O is probably too high, and its choice between two mechanisms with unlike O–O lengths is unreliable. The products' complex is the lowest oxidised form that was found, which may lie further steps beyond the last saddle. In our own tests, three new searches in place of the one, with an earlier and less thorough way of following them up, moved 102 barriers by 4 kJ/mol (6%) on average, 13 of them by over 10, and by at most 26. Converging and vibrating the structures again in a triple-zeta basis on every atom moved 21 smaller cases' barriers by 1.2 kJ/mol (1.4%) on average, and by at most 4. The forces leave out the grid's response. Adding it, on a finer grid, moved 34 structures' free energies by 0.3 kJ/mol on average (0.4% of a typical barrier), and by at most 3.", "separate_reactants": {"about": "The zero of every level is the cluster alone at 1 mol/L, and the etchant together with its waters at 1 mol/L, each in the continuum. The etchant's waters are arranged as in a further search, for forms with fewer hydrogen bonds, whose softer vibrations lower the free energy. ", "cluster": {"centre": "Si2", "centre's_charge": -0.0, "centre's_neighbours": [{"atoms": "Si2–H8", "group": "H, which leaves", "length_ang": 1.491, "bond_order": 0.96, "charge": -0.09}, {"atoms": "Si2–Si1", "group": "SiH₃", "length_ang": 2.346, "bond_order": 1.0, "charge": 0.41, "angle_from_the_leaving_atom": 109}, {"atoms": "Si2–Si3", "group": "SiH₃", "length_ang": 2.346, "bond_order": 1.0, "charge": 0.41, "angle_from_the_leaving_atom": 109}, {"atoms": "Si2–Si4", "group": "SiH₃", "length_ang": 2.346, "bond_order": 1.0, "charge": 0.41, "angle_from_the_leaving_atom": 109}], "highest_filled_eV": -9.767, "lowest_empty_eV": 1.078}, "etchant_with_its_waters": {"molecules": "HO₂⁻ + 6 H₂O", "highest_filled_eV": -8.924}}, "mechanism": "oxidation in one step", "lowest_path_found": [{"point": "the reactants' complex", "molecules": "Si₄H₁₀ + HO₂⁻ + 6 H₂O", "free_energy_at_25_C_kJ_per_mol": {"ωB97M-V": 27.5, "PBE0-D3(BJ)": 28.4, "r²SCAN-D4": 29.0, "LC-ωPBE-D3(BJ)": 28.4, "ωB97M-V in C-PCM": 33.0}, "energy_without_thermal_terms_by_ωB97M-V_kJ_per_mol": -35.9, "centre": "Si2", "centre's_charge": -0.01, "centre's_neighbours": [{"atoms": "Si2–H5", "group": "H, which leaves", "length_ang": 1.481, "bond_order": 0.96, "charge": -0.09}, {"atoms": "Si2–Si1", "group": "SiH₃", "length_ang": 2.344, "bond_order": 1.0, "charge": 0.41, "angle_from_the_leaving_atom": 109}, {"atoms": "Si2–Si3", "group": "SiH₃", "length_ang": 2.344, "bond_order": 1.0, "charge": 0.41, "angle_from_the_leaving_atom": 108}, {"atoms": "Si2–Si4", "group": "SiH₃", "length_ang": 2.344, "bond_order": 1.0, "charge": 0.41, "angle_from_the_leaving_atom": 109}], "imaginary_modes_counted_as_real_per_cm": ["54i"]}, {"point": "saddle 1", "what": "Between the two ends of its descents, Si2–O6 forms, H5–O6 forms, Si2–H5 breaks and O6–O7 breaks.", "unstable_mode_per_cm": "662i", "that_mode_mostly_changes": ["H5–O6", "O6–O7"], "free_energy_at_25_C_kJ_per_mol": {"ωB97M-V": 114.3, "PBE0-D3(BJ)": 95.2, "r²SCAN-D4": 62.5, "LC-ωPBE-D3(BJ)": 144.5, "ωB97M-V in C-PCM": 101.5}, "energy_without_thermal_terms_by_ωB97M-V_kJ_per_mol": 42.8, "centre": "Si2", "centre's_charge": 0.34, "centre's_neighbours": [{"atoms": "Si2–H5", "group": "H, which leaves", "length_ang": 1.581, "bond_order": 0.6, "charge": -0.07}, {"atoms": "Si2–Si1", "group": "SiH₃", "length_ang": 2.41, "bond_order": 0.86, "charge": 0.29, "angle_from_the_leaving_atom": 88}, {"atoms": "Si2–Si3", "group": "SiH₃", "length_ang": 2.35, "bond_order": 0.95, "charge": 0.34, "angle_from_the_leaving_atom": 125}, {"atoms": "Si2–Si4", "group": "SiH₃", "length_ang": 2.349, "bond_order": 0.96, "charge": 0.34, "angle_from_the_leaving_atom": 122}, {"atoms": "Si2–O6", "group": "O(O)", "length_ang": 1.815, "bond_order": 0.45, "charge": -0.56, "hydrogen_bonds_accepted": 2, "angle_from_the_leaving_atom": 59}], "other_changing_bonds": [{"atoms": "H5–O6", "length_ang": 1.688, "bond_order": 0.23}, {"atoms": "O6–O7", "length_ang": 1.742, "bond_order": 0.67}]}, {"point": "the products' complex", "molecules": "Si₄H₉O⁻ + 7 H₂O", "free_energy_at_25_C_kJ_per_mol": {"ωB97M-V": -387.5, "PBE0-D3(BJ)": -390.1, "r²SCAN-D4": -391.2, "LC-ωPBE-D3(BJ)": -382.7, "ωB97M-V in C-PCM": -400.3}, "energy_without_thermal_terms_by_ωB97M-V_kJ_per_mol": -470.4, "centre": "Si2", "centre's_charge": 0.58, "centre's_neighbours": [{"atoms": "Si2–H5", "group": "H(O), which leaves", "length_ang": 4.789, "bond_order": 0, "charge": 0.38}, {"atoms": "Si2–Si1", "group": "SiH₃", "length_ang": 2.361, "bond_order": 0.93, "charge": 0.32}, {"atoms": "Si2–Si3", "group": "SiH₃", "length_ang": 2.36, "bond_order": 0.93, "charge": 0.32}, {"atoms": "Si2–Si4", "group": "SiH₃", "length_ang": 2.361, "bond_order": 0.93, "charge": 0.31}, {"atoms": "Si2–O6", "group": "O", "length_ang": 1.62, "bond_order": 0.89, "charge": -1.01, "hydrogen_bonds_accepted": 3}]}], "barrier": {"at_25_C_kJ_per_mol": {"ωB97M-V": 114.3, "PBE0-D3(BJ)": 95.2, "r²SCAN-D4": 62.5, "LC-ωPBE-D3(BJ)": 144.5, "ωB97M-V in C-PCM": 101.5}, "range_over_the_methods_kJ_per_mol": 82.0, "that_range_as_percent_of_ωB97M-V's_barrier": 72, "by_ωB97M-V_it_runs": "from the separate reactants to saddle 1", "its_parts_by_ωB97M-V_kJ_per_mol": {"energy_in_a_vacuum": -63.9, "the_continuum": 106.7, "zero_point_energy": 9.5, "thermal_enthalpy": -4.6, "minus_T_times_entropy": 66.6}, "the_same_rise_by_the_structures'_B3LYP-D4_kJ_per_mol": 105.2}, "rates": [{"celsius": 25, "barrier_by_ωB97M-V_kJ_per_mol": 114.3, "log10_of_the_rate_per_second_with_1_mol_per_L_of_etchant": {"ωB97M-V": -7.2, "PBE0-D3(BJ)": -3.9, "r²SCAN-D4": 1.8, "LC-ωPBE-D3(BJ)": -12.5, "ωB97M-V in C-PCM": -5.0}, "log10_of_the_dilute_rate_constant_from_the_separate_reactants_by_ωB97M-V_L_per_mol_s": -7.2}, {"celsius": 80, "barrier_by_ωB97M-V_kJ_per_mol": 125.9, "log10_of_the_rate_per_second_with_1_mol_per_L_of_etchant": {"ωB97M-V": -5.8, "PBE0-D3(BJ)": -2.9, "r²SCAN-D4": 1.9, "LC-ωPBE-D3(BJ)": -10.2, "ωB97M-V in C-PCM": -3.9}}], "another_path": {"mechanism": "oxidation in several steps", "points": ["the reactants' complex", {"point": "saddle 2", "what": "Between the two ends of its descents, Si2–O6 forms.", "unstable_mode_per_cm": "68i", "that_mode_mostly_changes": ["Si2–O6"], "free_energy_at_25_C_kJ_per_mol": {"ωB97M-V": 52.7, "PBE0-D3(BJ)": 56.4, "r²SCAN-D4": 51.5, "LC-ωPBE-D3(BJ)": 65.5, "ωB97M-V in C-PCM": 39.0}, "energy_without_thermal_terms_by_ωB97M-V_kJ_per_mol": -28.4, "centre": "Si2", "centre's_charge": 0.17, "centre's_neighbours": [{"atoms": "Si2–H5", "group": "H, which leaves", "length_ang": 1.49, "bond_order": 0.92, "charge": -0.12}, {"atoms": "Si2–Si1", "group": "SiH₃", "length_ang": 2.339, "bond_order": 0.98, "charge": 0.39, "angle_from_the_leaving_atom": 117}, {"atoms": "Si2–Si3", "group": "SiH₃", "length_ang": 2.401, "bond_order": 0.9, "charge": 0.27, "angle_from_the_leaving_atom": 99}, {"atoms": "Si2–Si4", "group": "SiH₃", "length_ang": 2.347, "bond_order": 0.98, "charge": 0.39, "angle_from_the_leaving_atom": 118}, {"atoms": "Si2–O6", "group": "O(O)", "length_ang": 2.274, "bond_order": 0.16, "charge": -0.54, "hydrogen_bonds_accepted": 2, "angle_from_the_leaving_atom": 76}]}, {"point": "intermediate 1", "what": "an adduct", "molecules": "Si₄H₁₁O₂⁻ + 6 H₂O", "free_energy_at_25_C_kJ_per_mol": {"ωB97M-V": 43.3, "PBE0-D3(BJ)": 46.9, "r²SCAN-D4": 42.7, "LC-ωPBE-D3(BJ)": 59.8, "ωB97M-V in C-PCM": 28.9}, "energy_without_thermal_terms_by_ωB97M-V_kJ_per_mol": -36.5, "centre": "Si2", "centre's_charge": 0.32, "centre's_neighbours": [{"atoms": "Si2–H5", "group": "H, which leaves", "length_ang": 1.5, "bond_order": 0.88, "charge": -0.15}, {"atoms": "Si2–Si1", "group": "SiH₃", "length_ang": 2.347, "bond_order": 0.96, "charge": 0.34, "angle_from_the_leaving_atom": 122}, {"atoms": "Si2–Si3", "group": "SiH₃", "length_ang": 2.486, "bond_order": 0.78, "charge": 0.18, "angle_from_the_leaving_atom": 90}, {"atoms": "Si2–Si4", "group": "SiH₃", "length_ang": 2.344, "bond_order": 0.96, "charge": 0.34, "angle_from_the_leaving_atom": 120}, {"atoms": "Si2–O6", "group": "O(O)", "length_ang": 1.935, "bond_order": 0.33, "charge": -0.53, "hydrogen_bonds_accepted": 2, "angle_from_the_leaving_atom": 81}]}, {"point": "saddle 3", "what": "Between the two ends of its descents, H5–O6 forms, Si2–H5 breaks, O6–O7 breaks and H29 moves from O10 to O7.", "unstable_mode_per_cm": "692i", "that_mode_mostly_changes": ["H5–O6", "O6–O7"], "free_energy_at_25_C_kJ_per_mol": {"ωB97M-V": 114.9, "PBE0-D3(BJ)": 94.1, "r²SCAN-D4": 58.5, "LC-ωPBE-D3(BJ)": 147.0, "ωB97M-V in C-PCM": 101.0}, "energy_without_thermal_terms_by_ωB97M-V_kJ_per_mol": 48.1, "centre": "Si2", "centre's_charge": 0.39, "centre's_neighbours": [{"atoms": "Si2–H5", "group": "H, which leaves", "length_ang": 1.605, "bond_order": 0.55, "charge": -0.07}, {"atoms": "Si2–Si1", "group": "SiH₃", "length_ang": 2.35, "bond_order": 0.95, "charge": 0.34, "angle_from_the_leaving_atom": 125}, {"atoms": "Si2–Si3", "group": "SiH₃", "length_ang": 2.411, "bond_order": 0.85, "charge": 0.28, "angle_from_the_leaving_atom": 86}, {"atoms": "Si2–Si4", "group": "SiH₃", "length_ang": 2.349, "bond_order": 0.95, "charge": 0.34, "angle_from_the_leaving_atom": 122}, {"atoms": "Si2–O6", "group": "O(O)", "length_ang": 1.774, "bond_order": 0.48, "charge": -0.58, "hydrogen_bonds_accepted": 2, "angle_from_the_leaving_atom": 59}], "other_changing_bonds": [{"atoms": "H5–O6", "length_ang": 1.662, "bond_order": 0.25}, {"atoms": "O6–O7", "length_ang": 1.764, "bond_order": 0.64}]}, "the products' complex"], "barrier_at_25_C_kJ_per_mol": {"ωB97M-V": 114.9, "PBE0-D3(BJ)": 94.1, "r²SCAN-D4": 58.5, "LC-ωPBE-D3(BJ)": 147.0, "ωB97M-V in C-PCM": 101.0}}, "net_reaction": {"about": "That bond's reaction with the neutral reagent, between separate molecules in the continuum with no explicit water, each at 1 mol/L but for water, which is pure. The path's own products may differ from these, as by taking up water. Against eight measured equilibria, ωB97M-V's net reactions are 28 kJ/mol (109%) too favourable for the four in which HF replaces a borate's OH, and 6 (47%) off on average for the rest.", "smiles": "OO + [SiH3][SiH]([SiH3])[SiH3] >> O + O[Si]([SiH3])([SiH3])[SiH3]", "free_energy_at_25_C_kJ_per_mol": {"ωB97M-V": -391.8, "PBE0-D3(BJ)": -385.7, "r²SCAN-D4": -387.7, "LC-ωPBE-D3(BJ)": -392.3, "CCSD(T)": -401.8, "ωB97M-V in C-PCM": -389.2}, "energy_without_thermal_terms_by_ωB97M-V_kJ_per_mol": -408.0}, "starts_in_the_search": 7826, "series": ["Si–H, with H or SiH₃ on the centre, in which what changes is the number of SiH₃ groups on the centre", "Si–H, with OH or SiH₃ on the centre, in which what changes is the number of SiH₃ groups on the centre", "Si–H, with F or SiH₃ on the centre, in which what changes is the number of SiH₃ groups on the centre", "Si–H, with SiH₃ or GeH₃ on the centre, in which what changes is the number of GeH₃ groups on the centre", "M–H with three M′H₃ groups, in which what changes is the elements M and M′", "Si–H, with SiH₃ or OSiH₃ on the centre, in which what changes is the number of OSiH₃ groups on the centre", "Si(SiH₃)₃–H with each etchant"], "structures_ang": {"the separate cluster": ["Si -0.854 -2.035 -0.219", "Si -0.554 0.232 0.304", "Si -0.176 1.452 -1.663", "Si 1.281 0.477 1.745", "H 0.366 -2.557 -0.890", "H -1.093 -2.835 1.012", "H -2.010 -2.222 -1.136", "H -1.780 0.748 0.977", "H 1.048 0.942 -2.337", "H 0.017 2.896 -1.365", "H -1.322 1.314 -2.602", "H 1.491 1.907 2.096", "H 1.077 -0.292 3.001", "H 2.510 -0.028 1.078"], "the reactants' complex": ["Si -0.910 2.425 -1.949", "Si -0.245 0.207 -1.586", "Si 1.720 -0.224 -2.788", "Si -1.928 -1.282 -2.253", "H 0.035 0.010 -0.146", "O -0.753 -0.071 3.723", "O -0.587 -0.056 2.270", "O 1.962 -0.784 1.838", "O 2.728 1.726 0.765", "O -3.000 0.638 1.364", "O 0.254 2.397 1.712", "O -1.148 -2.562 1.330", "O 1.496 -2.999 0.341", "H -1.238 2.620 -3.387", "H 0.183 3.367 -1.592", "H -2.112 2.769 -1.146", "H 2.799 0.718 -2.384", "H 2.195 -1.612 -2.531", "H 1.487 -0.072 -4.248", "H -2.311 -1.013 -3.665", "H -1.462 -2.690 -2.157", "H -3.139 -1.125 -1.403", "H -0.923 -1.010 3.912", "H 2.344 0.008 1.403", "H 1.014 -0.518 2.021", "H 1.839 2.053 1.061", "H 2.719 1.803 -0.200", "H -3.229 -0.026 0.699", "H -2.094 0.365 1.691", "H -0.088 1.484 1.959", "H 0.294 2.891 2.544", "H -0.973 -1.647 1.670", "H -0.296 -2.818 0.919", "H 1.619 -2.810 -0.601", "H 1.749 -2.161 0.812"], "saddle 1": ["Si -0.037 3.502 2.627", "Si -0.507 1.465 1.429", "Si -1.642 0.327 3.143", "Si -2.023 2.343 -0.136", "H 1.041 1.352 1.130", "O 0.165 0.043 0.522", "O -0.829 -1.260 -0.068", "O 3.057 -0.973 -2.048", "O 0.684 -3.544 -0.251", "O -0.960 -1.153 -2.746", "O 1.235 -2.915 -2.953", "O 2.483 -1.568 0.649", "O 0.920 0.830 -2.070", "H -1.245 4.179 3.192", "H 0.644 4.510 1.760", "H 0.886 3.264 3.779", "H -2.708 1.186 3.729", "H -2.290 -0.930 2.660", "H -0.715 -0.057 4.244", "H -3.111 3.071 0.576", "H -1.358 3.323 -1.040", "H -2.660 1.307 -0.997", "H -1.550 -1.238 0.584", "H 2.385 -0.259 -2.150", "H 2.990 -1.196 -1.091", "H 0.069 -2.783 -0.110", "H 0.903 -3.473 -1.207", "H -1.849 -1.142 -3.129", "H -1.079 -1.179 -1.760", "H 1.942 -2.272 -2.709", "H 0.427 -2.361 -3.012", "H 1.753 -0.913 0.711", "H 2.004 -2.396 0.422", "H 0.260 0.290 -2.551", "H 0.716 0.620 -1.130"], "the products' complex": ["Si 2.694 1.051 -2.501", "Si 0.998 -0.489 -1.927", "Si -0.489 -0.556 -3.759", "Si 2.038 -2.607 -1.843", "H 0.879 0.469 2.764", "O 0.258 -0.104 -0.539", "O -0.267 -1.903 1.361", "O 0.533 -0.142 3.454", "O -1.394 2.596 1.518", "O -2.901 -1.074 1.723", "O 1.167 1.501 1.295", "O -2.252 0.755 -0.371", "O -2.083 0.922 3.547", "H 3.746 1.127 -1.447", "H 3.364 0.669 -3.776", "H 2.152 2.429 -2.677", "H -1.140 0.764 -3.995", "H 0.225 -0.932 -5.012", "H -1.578 -1.552 -3.549", "H 3.057 -2.676 -0.757", "H 2.731 -2.916 -3.126", "H 1.056 -3.701 -1.592", "H 0.064 -1.424 2.153", "H -0.367 0.203 3.636", "H -1.889 1.630 2.876", "H -0.435 2.379 1.478", "H -1.776 2.034 0.799", "H -2.757 -0.415 2.436", "H -2.004 -1.469 1.593", "H 0.888 0.889 0.536", "H -0.057 -1.275 0.612", "H -1.313 0.431 -0.500", "H -2.622 0.118 0.278", "H 2.005 1.904 1.028", "H -2.535 1.362 4.282"], "saddle 2": ["Si -1.413 -2.602 0.692", "Si -1.208 -0.549 1.794", "Si -2.654 -0.969 3.664", "Si 0.773 -0.123 2.978", "H -1.941 0.603 1.196", "O 0.003 -0.033 -0.060", "O 1.312 -0.675 -0.116", "O 2.932 1.527 -0.586", "O -1.120 -0.183 -2.430", "O -0.136 2.371 -2.934", "O 1.367 -1.475 -2.763", "O 0.373 2.576 -0.185", "O 2.362 1.127 -3.288", "H -0.123 -3.129 0.174", "H -2.341 -2.466 -0.466", "H -1.988 -3.657 1.577", "H -2.116 -2.032 4.571", "H -4.024 -1.441 3.283", "H -2.881 0.220 4.547", "H 1.609 -1.351 3.083", "H 0.456 0.280 4.379", "H 1.610 0.959 2.397", "H 1.937 0.090 -0.192", "H 2.842 1.425 -1.565", "H 2.193 2.126 -0.350", "H -2.036 -0.484 -2.336", "H -0.734 -0.169 -1.495", "H -0.613 1.512 -2.869", "H -0.006 2.620 -1.992", "H 1.432 -1.308 -1.791", "H 0.438 -1.224 -2.942", "H 0.187 1.593 -0.060", "H -0.089 3.033 0.534", "H 2.087 0.186 -3.197", "H 1.509 1.621 -3.249"], "intermediate 1": ["Si -1.219 -2.754 0.731", "Si -1.169 -0.556 1.553", "Si -2.777 -1.176 3.346", "Si 0.464 -0.039 3.152", "H -2.113 0.504 1.067", "O -0.128 0.113 0.066", "O 1.136 -0.591 -0.082", "O 2.923 1.519 -0.412", "O -1.304 -0.073 -2.413", "O -0.145 2.437 -2.949", "O 1.256 -1.223 -2.750", "O 0.372 2.746 -0.209", "O 2.369 1.227 -3.167", "H -0.574 -3.669 1.717", "H -0.565 -3.000 -0.585", "H -2.630 -3.225 0.595", "H -2.491 -2.425 4.131", "H -4.169 -1.398 2.824", "H -2.968 -0.131 4.411", "H 0.654 -1.194 4.078", "H 0.001 1.099 3.999", "H 1.813 0.340 2.642", "H 2.400 0.707 -0.219", "H 2.683 1.366 -2.244", "H 2.262 2.223 -0.262", "H -1.000 0.007 -1.476", "H -0.601 -0.628 -2.801", "H -0.637 1.587 -2.865", "H -0.012 2.707 -2.013", "H 1.800 -1.964 -3.057", "H 1.110 -0.915 -1.020", "H 0.144 1.793 -0.026", "H -0.136 3.268 0.430", "H 1.744 -0.394 -3.001", "H 1.508 1.710 -3.189"], "saddle 3": ["Si -2.308 2.426 0.215", "Si -0.536 1.468 1.426", "Si 0.073 3.416 2.710", "Si -1.304 0.137 3.202", "H 0.995 1.456 0.942", "O 0.056 0.260 0.269", "O -1.092 -0.928 -0.349", "O 2.970 -0.990 -1.943", "O 0.447 -3.448 -0.284", "O -0.901 -0.863 -2.982", "O 1.076 -2.832 -2.873", "O 2.171 -1.513 0.711", "O 1.035 1.031 -2.231", "H -3.109 1.447 -0.574", "H -1.795 3.443 -0.748", "H -3.243 3.133 1.136", "H 1.179 3.116 3.671", "H 0.586 4.513 1.834", "H -1.032 4.015 3.523", "H -2.241 0.915 4.060", "H -2.010 -1.103 2.774", "H -0.169 -0.288 4.071", "H -0.586 -1.735 -0.131", "H 2.379 -0.219 -2.113", "H 2.812 -1.187 -0.991", "H 0.320 -4.393 -0.113", "H 0.657 -3.364 -1.250", "H -1.778 -0.865 -3.393", "H -1.052 -0.872 -1.987", "H 1.819 -2.232 -2.623", "H 0.330 -2.213 -3.043", "H 1.483 -0.811 0.665", "H 1.664 -2.323 0.484", "H 0.381 0.526 -2.755", "H 0.723 0.877 -1.309"]}, "run_times": ["search by a learned potential (OrbMol-v2) plus a model of solvation (35 atoms): 718 s on 32 vCPUs (AMD EPYC).", "convergence of saddles, with the descents to their ends, by B3LYP-D4 in C-PCM water, in PySCF, 3 runs (35 atoms): 933 to 1,353 s each on 16 vCPUs (AMD EPYC).", "relaxation of the lowest candidates by B3LYP-D4 in C-PCM water, in PySCF, 4 runs (35 atoms): 56 to 848 s each on 16 vCPUs (AMD EPYC, Intel Xeon).", "vibrations by B3LYP-D4 in C-PCM water, in PySCF, 6 runs (35 atoms): 965 to 1,397 s each on 32 vCPUs (AMD EPYC, Intel Xeon).", "search by a learned potential (OrbMol-v2) plus a model of solvation, 3 runs (14 to 21 atoms): 21 to 917 s each on 16 vCPUs (AMD EPYC).", "relaxation of the lowest candidates by B3LYP-D4 in C-PCM water, in PySCF, 5 runs (3 to 21 atoms): 17 to 841 s each on 4 vCPUs (AMD EPYC).", "vibrations by B3LYP-D4 in C-PCM water, in PySCF, 3 runs (14 to 21 atoms): 98 to 324 s each on 16 vCPUs (AMD EPYC).", "search by a learned potential (OrbMol-v2) plus a model of solvation, 2 runs (3 to 4 atoms): 10 to 60 s each on 4 vCPUs (AMD EPYC).", "vibrations by B3LYP-D4 in C-PCM water, in PySCF, 2 runs (3 to 4 atoms): 7 to 13 s each on 4 vCPUs (AMD EPYC).", "def2-TZVPD single points in PySCF, in four functionals in SMD water, and in ωB97M-V also in C-PCM and a vacuum, 6 runs (35 atoms): 783 to 1,326 s each on 8 vCPUs (AMD EPYC).", "def2-TZVPD single points in PySCF, in four functionals in SMD water, and in ωB97M-V also in C-PCM and a vacuum, 5 runs (3 to 21 atoms): 18 to 374 s each on 4 vCPUs (AMD EPYC)."]}